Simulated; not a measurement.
{"molecule": "HfMe(NMe2)", "what": "How (dimethylamido)(methyl)hafnium ionises, takes up an electron and breaks into ions, in the gas", "formula": "C3H9HfN", "ligands": {"Me": "methyl", "NMe2": "dimethylamido"}, "about": "Each species is calculated as one molecule in vacuum, in its lowest form found. Molecules are chosen to fill series, and some have never been made.", "series": ["The ions of MMe(NMe2), in the gas", "The ions of Hf(NMe2)X, in the gas", "The ions of HfMeX, in the gas", "The ions of HfMe₂₋ₙ(NMe2)ₙ, in the gas", "The ions of HfMe(NMe2)ₙ, in the gas", "Ions by the loss of Me from MMe(NMe2), in the gas", "Ions by the loss of X from Hf(NMe2)X, in the gas", "Ions by the loss of Me from HfMeX, in the gas", "Ions by the loss of Me from HfMe(NMe2)ₙ, in the gas", "Ions by the loss of NMe2 from MMe(NMe2), in the gas", "Ions by the loss of NMe2 from Hf(NMe2)X, in the gas", "Ions by the loss of X from HfMeX, in the gas", "Ions by the loss of NMe2 from HfMe(NMe2)ₙ, in the gas"], "method": {"program": "PySCF 2.15.1, with density fitting. Our own code converges most of its orbitals, by direct minimisation, moves the atoms, and does some of its sums in a faster order.", "structures": "Relaxed in ωB97X-D3(BJ) and def2-TZVP (def2-SVP on C and H past 12 atoms), with core potentials beyond Kr, and with diffuse s and p functions for an anion. Differences of its forces gave the harmonic vibrations. Hirshfeld's charges and spins rest on spherical, spin-restricted Hartree–Fock atoms in their ground configurations, with fractional fillings.", "search": "A neutral's shapes, conformers and spins were searched with the learned potential OrbMol-v2, and then with DFT. Each ion was relaxed in its likely spins, first in def2-SVP, from the neutral's structure, from forms that the potential proposed and, with up to 8 atoms, from stretched and bent ones. NMe2⁺ also started with a hydrogen moved on to the radical's N, O or S. An ion is given in the lowest form that any start reached, even if its bonds changed. Other isomers weren't searched for, and may lie lower.", "energies": "Differences of single points on those structures, with all electrons and scalar relativity (X2C), in x2c-TZVPPall with diffuse s, p and d functions (on H, x2c-TZVPall with a diffuse s). Each electronic state is the lowest found in ωB97X-D3(BJ), and the other methods start from it. Open shells are unrestricted, and so is a singlet where that was found to lower it. The main method is ωB97M-V, whose VV10 term is added after convergence, and B2GP-PLYP is a double hybrid. Each species has the spin that is lowest in ωB97M-V, unless all three other functionals put another lower. PBE0, and r²SCAN more so, tend to spread a hole or an extra electron too widely, which makes such ions too stable. An anion counts only if it holds its electron, in ωB97M-V and at its own structure, since the energy of one that doesn't depends on the basis.", "CCSD(T)": "On BHandHLYP's determinant of the same state, in x2c-QZVPPall with diffuse s to f functions (on H, x2c-TZVPPall with diffuse s and p). The empty orbitals are cut to the natural ones with fillings over about 10⁻⁴, and MP2 adds the rest. The valence is correlated, with the outer core of groups 1 to 12 and the filled d shell of groups 13 and 14. It isn't extrapolated to a complete basis.", "shared_terms": "Every method's value includes the same spin–orbit shift, from two-component X2C with Boettger's screening, in a split-valence basis, with 30% exact and 70% non-collinear Slater exchange, whose spin part is scaled where a transition metal's spin would otherwise change. In tests that scaling itself lowered a state by up to 0.14 eV (2% of an ionisation energy), and which states had it isn't recorded. The shift can also miss much of a degenerate level's lowering, which matters most in small radicals of heavy metals. Adiabatic values and thresholds are for 0 K, with the same unscaled zero-point energies. Vertical ones have none. An affinity is positive where the anion lies below the neutral.", "neutrals_whose_search_was_refined_in_PBE0-D3(BJ)_in_dft": ["Hf(NMe2)", "CH3", "HfMe", "NMe2"]}, "checks_against_measurements": ["On 24 measured vertical ionisation energies of transition metals' compounds (d⁰ and d¹⁰ halides and oxides, metallocenes and two carbonyls), ωB97M-V is off by a mean of 0.22 eV (2.3%), which passes the limit of 5% that was set beforehand, as do its trends. It had no case like this one, so this counts as unchecked.", "On 23 measured adiabatic ionisation energies of transition metals' compounds (small oxides, carbonyls, Cp compounds and three monofluorides), ωB97M-V is off by a mean of 0.22 eV (2.9%), which passes the limit of 5% that was set beforehand, as do its trends. It had no case like this one, so this counts as unchecked.", "On 36 measured adiabatic electron affinities of transition metals' compounds (mostly oxides and carbonyls, with only two halides), ωB97M-V is off by a mean of 0.20 eV (9.8%), which passes the limit of 12% that was set beforehand, as do its trends. It had no case like this one, so this counts as unchecked.", "On 14 measured vertical detachment energies (two thirds of them of metal halides' closed-shell anions), ωB97M-V is off by a mean of 0.13 eV (2.7%), but that is too few to judge. It gave no value for 1 more. Its mean signed error is -2.0%, and its largest is 0.22 eV. Its differences between related molecules are 17% off, and 5 of the 5 that are clearly not zero have the right sign. The other methods' mean errors are PBE0-D3(BJ) 11.1% on 14, r²SCAN-D4 15.0% on 14, B2GP-PLYP-D3(BJ) 5.4% on 14, CCSD(T) 1.2% on 14.", "On 16 measured thresholds of dissociative ionisation (of halomethanes, three hydrides and three carbonyls), ωB97M-V is off by a mean of 0.25 eV (2.1%), which passes the limit of 3% that was set beforehand, as do its trends. It had no case like this one, so this counts as unchecked.", "Vertical affinities and the other thresholds have no check of their own."], "check_of_the_search": "120 of these molecules, of up to 25 atoms, were drawn at random and calculated again from other starts, with twice the search. Of 63 main-group ones, 59 kept their ionisation energies and adiabatic affinity within 0.05 eV (about 0.5% of an ionisation energy), and in 1 a value changed by over 0.2 eV or only one search found the ion. Of 57 with a transition metal, 54 kept their ionisation energies and adiabatic affinity within 0.05 eV (about 0.5% of an ionisation energy), and in none a value changed by over 0.2 eV or only one search found the ion.", "check_in_a_second_code": "Psi4 1.11 repeated ωB97M-V's single points for 56 small molecules drawn at random, from its own first guess and with no search for the electronic state. Of 99 adiabatic ionisation energies and affinities, 88 agree within 0.02 eV (about 0.2% of an ionisation energy, or 1% of an affinity), and 9 differ by over 0.1 eV. In 8 of those Psi4's total energies are the higher, as they would be if it stopped in a higher state. The median difference is 0.3 meV. ", "doubts": ["Some of these results are doubtful; see the notes after them."], "ionisation": {"vertical_ionisation_energy": {"eV": {"ωB97M-V": 6.39, "PBE0-D3(BJ)": 6.14, "r²SCAN-D4": 6.17, "B2GP-PLYP-D3(BJ)": 6.25, "CCSD(T)": 6.47}, "agreement": "They agree on its sign, and span 0.33 eV (5% of ωB97M-V's).", "of_which_eV": {"spin–orbit": 0.06}}, "adiabatic_ionisation_energy": {"eV": {"ωB97M-V": 6.19, "PBE0-D3(BJ)": 5.92, "r²SCAN-D4": 5.9, "B2GP-PLYP-D3(BJ)": 6.05, "CCSD(T)": 6.3}, "agreement": "They agree on its sign, and span 0.40 eV (6% of ωB97M-V's).", "of_which_eV": {"zero-point": 0.04, "spin–orbit": 0.04}}, "the_ion's_relaxation_from_the_neutral's_structure_in_ωB97M-V_eV": -0.22, "the_orbital_that_is_emptied_in_ωB97M-V": {"percent_on": {"Hf 6s": 54, "Hf 5d": 37, "beyond the free atoms' filled and partly filled shells": 5}, "rms_radius_Å": 1.9, "without_that_electron_it_is_a": "doublet"}}, "attachment": {"anion's_vertical_detachment_energy": {"eV": {"ωB97M-V": 0.18, "PBE0-D3(BJ)": 0.3, "r²SCAN-D4": 0.35, "B2GP-PLYP-D3(BJ)": 0.2, "CCSD(T)": 0.21}, "agreement": "They agree on its sign, and span 0.17 eV (94% of ωB97M-V's).", "of_which_eV": {"spin–orbit": 0.03}}, "the_extra_electron's_orbital_in_the_relaxed_anion_in_ωB97M-V": {"percent_on": {"Hf 5d": 91, "beyond the free atoms' filled and partly filled shells": 7}, "rms_radius_Å": 1.8, "without_that_electron_it_is_a": "singlet"}, "notes": ["At the neutral's structure, HfMe(NMe2)⁻ isn't bound in these calculations, so no vertical affinity is given."]}, "breaking": {"a_threshold_is": "The least energy that an electron has to bring, for two parts at rest in their lowest forms. An ion can appear later than that, since no barrier or rate of breaking is calculated, and attachment happens only at the molecule's resonances, which aren't calculated either. A negative threshold means that the step gives out energy. To break a bond into neutrals or an ion pair, an electron usually has to excite the molecule first, which can take several eV more than the energy given. Only the breaks that are listed were calculated, and another, such as one within a ligand or the loss of H2 or HX, may need less.", "breaks": [{"parts": [{"species": "Hf(NMe2)", "name": "(dimethylamido)hafnium", "spins": {"Hf(NMe2)": "doublet", "Hf(NMe2)⁺": "singlet"}, "in_ωB97M-V_eV": {"adiabatic ionisation energy": 5.9}, "notes": ["The lowest form found of Hf(NMe2)⁻ doesn't hold its electron in ωB97M-V."]}, {"species": "CH3", "name": "methyl radical", "spins": {"CH3": "doublet", "CH3⁺": "singlet", "CH3⁻": "singlet"}, "in_ωB97M-V_eV": {"adiabatic ionisation energy": 9.74, "adiabatic electron affinity": 0.05}}], "thresholds": [{"bond dissociation energy at 0 K": "HfMe(NMe2) → Hf(NMe2) + CH3", "eV": {"ωB97M-V": 3.03, "PBE0-D3(BJ)": 2.97, "r²SCAN-D4": 2.95, "B2GP-PLYP-D3(BJ)": 3.02, "CCSD(T)": 3.05}, "agreement": "They agree on its sign, and span 0.10 eV (3% of ωB97M-V's).", "of_which_eV": {"zero-point": -0.11, "spin–orbit": -0.11}}, {"dissociative ionisation": "e⁻ + HfMe(NMe2) → Hf(NMe2)⁺ + CH3 + 2 e⁻", "eV": {"ωB97M-V": 8.92, "PBE0-D3(BJ)": 8.87, "r²SCAN-D4": 8.83, "B2GP-PLYP-D3(BJ)": 8.82, "CCSD(T)": 8.98}, "agreement": "They agree on its sign, and span 0.16 eV (2% of ωB97M-V's).", "of_which_eV": {"zero-point": -0.1, "spin–orbit": 0.0}, "dissociation_energy_of_HfMe(NMe2)⁺_into_these_in_ωB97M-V_eV": 2.73}, {"dissociative ionisation": "e⁻ + HfMe(NMe2) → Hf(NMe2) + CH3⁺ + 2 e⁻", "eV": {"ωB97M-V": 12.76, "PBE0-D3(BJ)": 12.96, "r²SCAN-D4": 13.1, "B2GP-PLYP-D3(BJ)": 12.79, "CCSD(T)": 12.86}, "agreement": "They agree on its sign, and span 0.34 eV (3% of ωB97M-V's).", "of_which_eV": {"zero-point": -0.07, "spin–orbit": -0.11}, "dissociation_energy_of_HfMe(NMe2)⁺_into_these_in_ωB97M-V_eV": 6.57}, {"dissociative attachment": "e⁻ + HfMe(NMe2) → Hf(NMe2) + CH3⁻", "eV": {"ωB97M-V": 2.97, "PBE0-D3(BJ)": 3.04, "r²SCAN-D4": 3.08, "B2GP-PLYP-D3(BJ)": 3.07, "CCSD(T)": 3.0}, "agreement": "They agree on its sign, and span 0.11 eV (4% of ωB97M-V's).", "of_which_eV": {"zero-point": -0.14, "spin–orbit": -0.11}, "dissociation_energy_of_HfMe(NMe2)⁻_into_these_in_ωB97M-V_eV": 3.07}, {"ion pair": "e⁻ + HfMe(NMe2) → Hf(NMe2)⁺ + CH3⁻ + e⁻", "eV": {"ωB97M-V": 8.87, "PBE0-D3(BJ)": 8.94, "r²SCAN-D4": 8.96, "B2GP-PLYP-D3(BJ)": 8.87, "CCSD(T)": 8.93}, "agreement": "They agree on its sign, and span 0.09 eV (1% of ωB97M-V's).", "of_which_eV": {"zero-point": -0.13, "spin–orbit": 0.0}}]}, {"parts": [{"species": "HfMe", "name": "methylhafnium", "spins": {"HfMe": "doublet", "HfMe⁺": "singlet", "HfMe⁻": "triplet"}, "in_ωB97M-V_eV": {"adiabatic ionisation energy": 6.37, "adiabatic electron affinity": -0.02}}, {"species": "NMe2", "name": "dimethylaminyl radical", "spins": {"NMe2": "doublet", "NMe2⁺": "singlet", "NMe2⁻": "singlet"}, "in_ωB97M-V_eV": {"adiabatic ionisation energy, to NMe2⁺ (rearranged)": 5.76, "adiabatic electron affinity": 0.47}, "notes": ["NMe2⁺ has 1 stretched or broken C–H bond (1.97 Å) and 1 new N–H contact at a bonding distance (1.02 Å).", "In the search's def2-SVP, the lowest form with the neutral's bonds is a triplet 3.2 eV higher, which may not be a minimum."]}], "thresholds": [{"bond dissociation energy at 0 K": "HfMe(NMe2) → HfMe + NMe2", "eV": {"ωB97M-V": 3.92, "PBE0-D3(BJ)": 3.89, "r²SCAN-D4": 3.9, "B2GP-PLYP-D3(BJ)": 4.12, "CCSD(T)": 4.1}, "agreement": "They agree on its sign, and span 0.23 eV (6% of ωB97M-V's).", "of_which_eV": {"zero-point": -0.15, "spin–orbit": -0.12}}, {"dissociative ionisation": "e⁻ + HfMe(NMe2) → HfMe⁺ + NMe2 + 2 e⁻", "eV": {"ωB97M-V": 10.3, "PBE0-D3(BJ)": 10.23, "r²SCAN-D4": 10.2, "B2GP-PLYP-D3(BJ)": 10.49, "CCSD(T)": 10.57}, "agreement": "They agree on its sign, and span 0.37 eV (4% of ωB97M-V's).", "of_which_eV": {"zero-point": -0.13, "spin–orbit": -0.02}, "dissociation_energy_of_HfMe(NMe2)⁺_into_these_in_ωB97M-V_eV": 4.11}, {"dissociative ionisation": "e⁻ + HfMe(NMe2) → HfMe + NMe2⁺ (rearranged) + 2 e⁻", "eV": {"ωB97M-V": 9.68, "PBE0-D3(BJ)": 9.78, "r²SCAN-D4": 9.89, "B2GP-PLYP-D3(BJ)": 9.85, "CCSD(T)": 9.84}, "agreement": "They agree on its sign, and span 0.21 eV (2% of ωB97M-V's).", "of_which_eV": {"zero-point": 0.0, "spin–orbit": -0.12}, "dissociation_energy_of_HfMe(NMe2)⁺_into_these_in_ωB97M-V_eV": 3.49}, {"dissociative attachment": "e⁻ + HfMe(NMe2) → HfMe⁻ + NMe2", "eV": {"ωB97M-V": 3.95, "PBE0-D3(BJ)": 3.68, "r²SCAN-D4": 3.6, "B2GP-PLYP-D3(BJ)": 4.09, "CCSD(T)": 3.99}, "agreement": "They agree on its sign, and span 0.49 eV (12% of ωB97M-V's).", "of_which_eV": {"zero-point": -0.16, "spin–orbit": -0.06}, "dissociation_energy_of_HfMe(NMe2)⁻_into_these_in_ωB97M-V_eV": 4.05}, {"dissociative attachment": "e⁻ + HfMe(NMe2) → HfMe + NMe2⁻", "eV": {"ωB97M-V": 3.46, "PBE0-D3(BJ)": 3.49, "r²SCAN-D4": 3.5, "B2GP-PLYP-D3(BJ)": 3.66, "CCSD(T)": 3.59}, "agreement": "They agree on its sign, and span 0.20 eV (6% of ωB97M-V's).", "of_which_eV": {"zero-point": -0.22, "spin–orbit": -0.12}, "dissociation_energy_of_HfMe(NMe2)⁻_into_these_in_ωB97M-V_eV": 3.56}, {"ion pair": "e⁻ + HfMe(NMe2) → HfMe⁻ + NMe2⁺ (rearranged) + e⁻", "eV": {"ωB97M-V": 9.7, "PBE0-D3(BJ)": 9.57, "r²SCAN-D4": 9.6, "B2GP-PLYP-D3(BJ)": 9.82, "CCSD(T)": 9.72}, "agreement": "They agree on its sign, and span 0.25 eV (3% of ωB97M-V's).", "of_which_eV": {"zero-point": -0.02, "spin–orbit": -0.06}}]}], "notes": ["In ωB97M-V the lowest dissociative ionisation here is e⁻ + HfMe(NMe2) → Hf(NMe2)⁺ + CH3 + 2 e⁻, at 8.92 eV. It's the lowest in the other methods too.", "In ωB97M-V the lowest dissociative attachment here is e⁻ + HfMe(NMe2) → Hf(NMe2) + CH3⁻, at 2.97 eV. It's the lowest in the other methods too."]}, "structures": [{"species": "HfMe(NMe2)", "spin": "singlet", "spins_relaxed": ["singlet", "triplet"], "starts_relaxed": {"by the learned potential": 50, "by DFT": 2}, "in_ωB97X-D3(BJ)": {"parts": [{"part": "Hf", "count": 1, "Hirshfeld_charge_e": 0.35}, {"part": "Me", "count": 1, "distances_Å": {"Hf–C": 2.183}, "Hirshfeld_charge_e": -0.22}, {"part": "NMe2", "count": 1, "distances_Å": {"Hf–N": 2.0}, "Hirshfeld_charge_e": -0.13}], "angles_degrees": {"C–Hf–N": [128]}, "zero_point_energy_eV": 3.142, "atoms_Å": "Hf 0.000 0.000 0.000; C -1.247 1.777 -0.231; H -2.150 1.596 0.392; H -0.873 2.787 0.004; H -1.580 1.778 -1.293; C 2.863 0.930 0.948; N 1.911 -0.100 0.581; C 2.459 -1.448 0.660; H 2.395 1.924 0.869; H 3.215 0.803 1.990; H 3.749 0.917 0.286; H 2.787 -1.698 1.686; H 3.316 -1.583 -0.025; H 1.694 -2.197 0.374"}}, {"species": "HfMe(NMe2)⁺", "spin": "doublet", "⟨S²⟩_in_ωB97M-V": 0.75, "starts_relaxed": {"by the learned potential": 20, "by DFT": 2}, "in_ωB97X-D3(BJ)": {"parts": [{"part": "Hf", "count": 1, "Hirshfeld_charge_e": 0.96, "Hirshfeld_spin": 0.96}, {"part": "Me", "count": 1, "distances_Å": {"Hf–C": 2.149}, "Hirshfeld_charge_e": -0.06, "Hirshfeld_spin": 0.03}, {"part": "NMe2", "count": 1, "distances_Å": {"Hf–N": 1.944}, "Hirshfeld_charge_e": 0.1, "Hirshfeld_spin": 0.01}], "angles_degrees": {"C–Hf–N": [108]}, "zero_point_energy_eV": 3.177, "atoms_Å": "Hf 0.000 0.000 0.000; C 2.039 -0.673 0.095; H 2.713 -0.024 -0.498; H 2.137 -1.703 -0.298; H 2.410 -0.677 1.138; C -0.680 -2.390 1.855; N -1.074 -1.205 1.082; C -2.517 -0.918 1.162; H -0.927 -2.248 2.920; H -1.212 -3.280 1.482; H 0.401 -2.566 1.766; H -3.104 -1.760 0.762; H -2.779 -0.019 0.568; H -2.818 -0.724 2.204"}}, {"species": "HfMe(NMe2)⁻", "spin": "doublet", "⟨S²⟩_in_ωB97M-V": 0.76, "spins_relaxed": ["doublet", "quartet"], "starts_relaxed": {"by the learned potential": 40, "by DFT": 6}, "in_ωB97X-D3(BJ)": {"parts": [{"part": "Hf", "count": 1, "Hirshfeld_charge_e": -0.2, "Hirshfeld_spin": 0.96}, {"part": "Me", "count": 1, "distances_Å": {"Hf–C": 2.249}, "Hirshfeld_charge_e": -0.41, "Hirshfeld_spin": 0.01}, {"part": "NMe2", "count": 1, "distances_Å": {"Hf–N": 2.069}, "Hirshfeld_charge_e": -0.4, "Hirshfeld_spin": 0.02}], "angles_degrees": {"C–Hf–N": [132]}, "zero_point_energy_eV": 3.074, "atoms_Å": "Hf 0.000 0.000 0.000; C -1.333 1.790 -0.272; H -2.355 1.417 -0.027; H -1.155 2.712 0.314; H -1.333 2.055 -1.353; C 2.965 0.860 0.807; N 1.995 -0.160 0.524; C 2.518 -1.498 0.654; H 2.510 1.860 0.691; H 3.363 0.795 1.844; H 3.842 0.815 0.122; H 2.876 -1.722 1.683; H 3.364 -1.694 -0.042; H 1.728 -2.240 0.422"}}], "notes_on_the_results": {"doubts": ["In the reference determinant of CCSD(T), Hf(NMe2)⁺ is a mixture of spins (⟨S²⟩ is 0.42, against 0.00 for a pure singlet), which makes CCSD(T) less sure.", "In ωB97M-V, HfMe⁺ is a mixture of spins (⟨S²⟩ is 0.33, against 0.00 for a pure singlet), and no energy is corrected for that.", "HfMe(NMe2)⁻ holds its electron so weakly that more diffuse functions might bind it markedly more."]}, "run_times": ["search over shapes, conformers and spins, with the learned potential OrbMol-v2 (14 atoms): 35 s on 4 vCPUs (AMD EPYC).", "ωB97X-D3(BJ) relaxations of a neutral species, with its vibrations, and its single points in four functionals and with spin–orbit coupling, and its ions at that structure, its Hartree–Fock orbitals and its dipole in small fields, in PySCF (14 atoms): 859 s on 8 vCPUs (AMD EPYC).", "CCSD(T) in a quadruple-zeta basis, in PySCF, 5 runs (14 atoms): 381 to 2,214 s each on 16 vCPUs (AMD EPYC).", "search over the ions' shapes, conformers and spins, with the learned potential OrbMol-v2, 5 runs (4 to 14 atoms): 20 to 78 s each on 4 vCPUs (AMD EPYC).", "ωB97X-D3(BJ) relaxations of a cation, with its vibrations, and its single points in four functionals and with spin–orbit coupling, in PySCF (14 atoms): 374 s on 8 vCPUs (AMD EPYC).", "ωB97X-D3(BJ) relaxations of an anion, with its vibrations, and its single points in four functionals and with spin–orbit coupling, in PySCF (14 atoms): 1,109 s on 8 vCPUs (AMD EPYC).", "ωB97X-D3(BJ) relaxations of a neutral species, with its vibrations, and its single points in four functionals and with spin–orbit coupling, and its ions at that structure, its Hartree–Fock orbitals and its dipole in small fields, in PySCF, 4 runs (4 to 10 atoms): 35 to 1,559 s each on 4 vCPUs (AMD EPYC).", "CCSD(T) in a quadruple-zeta basis, in PySCF, 3 runs (10 atoms): 817 to 1,065 s each on 8 vCPUs (AMD EPYC, Intel Xeon).", "ωB97X-D3(BJ) relaxations of a cation, with its vibrations, and its single points in four functionals and with spin–orbit coupling, in PySCF, 4 runs (4 to 10 atoms): 17 to 953 s each on 4 vCPUs (AMD EPYC, Intel Xeon).", "ωB97X-D3(BJ) relaxations of an anion, in PySCF (10 atoms): 1,849 s on 4 vCPUs (AMD EPYC).", "CCSD(T) in a quadruple-zeta basis, in PySCF, 9 runs (4 to 9 atoms): 9 to 417 s each on 4 vCPUs (AMD EPYC, Intel Xeon).", "ωB97X-D3(BJ) relaxations of an anion, with its vibrations, and its single points in four functionals and with spin–orbit coupling, in PySCF, 3 runs (4 to 9 atoms): 29 to 650 s each on 4 vCPUs (AMD EPYC).", "a repeat of a neutral's Hartree–Fock orbitals, in PySCF (14 atoms): 7 s on 16 vCPUs (AMD EPYC)."]}